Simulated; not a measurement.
{"formula": "Sc3SbSe2", "space_group": "C2/c", "property": "Bader charges", "method": {"name": "r²SCAN, with Bader's analysis of the density", "program": "our DFT code", "known_error": "In our tests on over 100 crystals, our DFT code's and VASP's mean charges of an element differed by 0.01 e in the median, and by about 0.3 e at most, in perchlorates, where our DFT code's match a calculation with all the electrons."}, "notes": ["A Bader charge is not an oxidation state: in a salt it's usually smaller, and in an alloy it also counts how the atoms share the space.", "Our own script averages the atoms' charges, and gives any maximum of the density on a bond between two like atoms of a non-metal or metalloid to those atoms.", "Electrons between the atoms, as in an electride, count as an atom's unless the density has a maximum there.", "The values leave out spin–orbit coupling."], "structure": {"cell": {"a": 6.871, "b": 11.901, "c": 6.866, "beta": 109.44}, "sites": [["Sc", "4c", 0.25, 0.25, 0], ["Sc", "8f", 0.2337, 0.0888, 0.4966], ["Sb", "4e", 0, 0.5791, 0.25], ["Se", "4e", 0, 0.2537, 0.25], ["Se", "4e", 0, 0.9161, 0.25]], "relaxed_in": "r²SCAN", "starting_structure": "a calculated one from the Alexandria database"}, "values": {"mean_charges_e": {"Sc": 1.59, "Sb": -1.69, "Se": -1.54}, "mean_basin_volumes_Å3": {"Sc": 11.8, "Sb": 36.3, "Se": 30.2}}, "ground_state": {"method": "r²SCAN", "program": "our DFT code", "energy_above_hull_meV_per_atom": 42, "magnetic_order": "none"}, "run_times": {"this_property": ["Our DFT code, r²SCAN single point with Bader charges (12 atoms, 7×7×7 k-mesh): 17 s on 16 vCPUs (AMD EPYC)."]}}